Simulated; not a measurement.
{"formula": "Cr", "space_group": "Im-3m", "property": "relaxed structure and ground state", "method": {"name": "revPBE+D3", "program": "dft", "in_general": "The crystal is relaxed with density functional theory in a plane-wave PAW code, using revPBE+D3, with spin. That is revPBE, a GGA functional, with the D3(BJ) correction for dispersion forces. DFT starts from a learned potential's guess (PET-MAD or PET-OMat) where that lies near the starting structure, and from the starting structure too where the guess goes far. A few collinear magnetic orders are tried wherever a moment survives, and the relaxation keeps the starting symmetry unless such an order lowers it. All this is at 0 K, for perfectly ordered crystals, without zero-point energy, spin–orbit coupling or a Hubbard U."}, "values": {"volume_Å3_per_atom": 11.24, "density_g_per_cm3": 7.68, "formation_energy_eV_per_atom": 0.0, "band_gap_eV": 0.0, "magnetic_order": "antiferromagnetic", "net_spin_moment_μB_per_formula_unit": 0.0, "largest_atomic_spin_moment_μB": 0.82}, "structure": {"cell": {"a": 2.823}, "sites": [["Cr", "2a", 0, 0, 0]], "relaxed_in": "revPBE+D3", "starting_structure": "a measured one from the Crystallography Open Database", "before_relaxation": {"space_group": "Im-3m", "cell": {"a": 2.884}, "sites": [["Cr", "2a", 0, 0, 0]]}}, "measured": ["Measured at an unlisted temperature: a = 2.884 Å (National Bureau of Standards (U.S.), Circular 539, 5, 1955; COD 5000220). The relaxed volume is 6.2% smaller."], "notes_on_the_results": {"notes": ["Relaxed Cr: space group Im-3m, 1 atom in the primitive cell, 11.24 Å³ per atom, 7.68 g/cm³", "Neighbours: Cr has 14 Cr (8 at 2.44 and 6 at 2.82 Å).", "Formation energy: 0.000 eV per atom, from antiferromagnetic bcc Cr (space group Im-3m).", "Magnetism: antiferromagnetic, with no net moment. Spins are opposed in all of the Cr–Cr pairs at 2.44 Å and in none at 2.82 Å. The spins form alternating (100) layers, 1.4 Å apart. The moments within atomic spheres, whose radii are about 0.4 of each atom's shortest bond and so grow with it, are Cr ±0.82 μB. DFT often gives a metal weak moments that the real one lacks, so these may not be real.", "This is the lowest state found from ten collinear starts. On the structure relaxed from parallel spins, rougher runs with fewer k-points give the states these energies in meV per Cr, by the share of Cr–Cr pairs that are opposed: this order (all at 2.43 Å), −7.3; no moments, 0. With each relaxed and with the full k-points, this state lies 6.0 meV per Cr below the state without moments.", "Band gap (revPBE+D3): none, so it is a metal. The density of states at the Fermi level, averaged over about 0.1 eV, is 0.35 per eV per atom."]}, "run_times": {"this_calculation": ["revPBE+D3 single point, 15 runs: from 1 s (1 atom, 9×9×9 k-mesh, spin-polarised) to 10 s (4 atoms, 2,000 k-points, spin-polarised, light settings) on 4 vCPUs, summing to 39 s.", "revPBE+D3 relaxation, 8 runs: from 3 s (1 atom, 20×20×20 k-mesh, 5 steps) to 14 s (2 atoms, 10,976 k-points, spin-polarised, 4 steps) on 4 vCPUs, summing to 50 s.", "revPBE+D3 single point with band energies (2 atoms, 9,826 k-points, bands at 338 k-points, spin-polarised): 5 s on 4 vCPUs (AMD EPYC).", "s-dftd3, D3 dispersion energies at several volumes (1 atom): 1 s on 4 vCPUs (AMD EPYC).", "Together these used 6.3 vCPU-minutes."]}}